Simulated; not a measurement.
{"series": "The ions of Zr(AsH3)X4, in the gas", "what_changes": "the ligand X", "about": "These values are gathered from the members' own records, and the series may have further members that aren't given here. A pair of members is compared in the methods that have both. The methods disagree on it if two put it in opposite orders, each by more than any stated margin, and it's otherwise too close to tell if one is within that margin. Signs are counted likewise. A percentage is null where the mean size is within the margin. Agreement between methods doesn't show that they're right.", "quantities": [{"quantity": "the vertical ionisation energy, in eV", "methods_and_checks": ["Single points in PySCF, in a triple-zeta basis with diffuse functions (quadruple zeta for CCSD(T)), on ωB97X-D3(BJ) structures, with a shared spin–orbit shift and, unless the value is vertical, zero-point energy. A member may never have been made. The check that follows covers only the members that are marked as within it. On 24 measured vertical ionisation energies of transition metals' compounds (d⁰ and d¹⁰ halides and oxides, metallocenes and two carbonyls), ωB97M-V is off by a mean of 0.22 eV (2.3%), which passes the limit of 5% that was set beforehand, as do its trends."], "members": [{"member": "ZrF4(AsH3) (X = F)", "ωB97M-V": 11.4, "PBE0-D3(BJ)": 11.26, "r²SCAN-D4": 11.04, "B2GP-PLYP-D3(BJ)": 11.39, "CCSD(T)": 11.48}, {"member": "ZrCl4(AsH3) (X = Cl)", "ωB97M-V": 10.43, "PBE0-D3(BJ)": 10.1, "r²SCAN-D4": 9.89, "B2GP-PLYP-D3(BJ)": 10.32, "CCSD(T)": 10.49}], "agreement": {"margin": 0.05, "all methods": {"on_each_member's_sign": {"agree": 2, "disagree": 0}, "on_each_pair's_order": {"agree": 1, "disagree": 0}}, "PBE0-D3(BJ) against ωB97M-V": {"on_each_member's_sign": {"agree": 2, "disagree": 0}, "on_each_pair's_order": {"agree": 1, "disagree": 0}, "mean_difference": -0.235, "mean_absolute_difference_as_percent_of_the_mean_size": 2.2, "mean_absolute_difference_in_changes_between_members_as_percent_of_their_mean_size": 19.6}, "r²SCAN-D4 against ωB97M-V": {"on_each_member's_sign": {"agree": 2, "disagree": 0}, "on_each_pair's_order": {"agree": 1, "disagree": 0}, "mean_difference": -0.45, "mean_absolute_difference_as_percent_of_the_mean_size": 4.1, "mean_absolute_difference_in_changes_between_members_as_percent_of_their_mean_size": 18.6}, "B2GP-PLYP-D3(BJ) against ωB97M-V": {"on_each_member's_sign": {"agree": 2, "disagree": 0}, "on_each_pair's_order": {"agree": 1, "disagree": 0}, "mean_difference": -0.06, "mean_absolute_difference_as_percent_of_the_mean_size": 0.5, "mean_absolute_difference_in_changes_between_members_as_percent_of_their_mean_size": 10.3}, "CCSD(T) against ωB97M-V": {"on_each_member's_sign": {"agree": 2, "disagree": 0}, "on_each_pair's_order": {"agree": 1, "disagree": 0}, "mean_difference": 0.07, "mean_absolute_difference_as_percent_of_the_mean_size": 0.6, "mean_absolute_difference_in_changes_between_members_as_percent_of_their_mean_size": 2.1}}}, {"quantity": "the adiabatic ionisation energy, in eV", "methods_and_checks": ["Single points in PySCF, in a triple-zeta basis with diffuse functions (quadruple zeta for CCSD(T)), on ωB97X-D3(BJ) structures, with a shared spin–orbit shift and, unless the value is vertical, zero-point energy. A member may never have been made. Each ion has the lowest form that any start reached. Other isomers weren't searched for, and may lie lower. The check that follows covers only the members that are marked as within it. On 23 measured adiabatic ionisation energies of transition metals' compounds (small oxides, carbonyls, Cp compounds and three monofluorides), ωB97M-V is off by a mean of 0.22 eV (2.9%), which passes the limit of 5% that was set beforehand, as do its trends."], "members": [{"member": "ZrF4(AsH3) (X = F)", "note": "ZrF4(AsH3)⁺ has 1 stretched or broken Zr–As bond (4.42 Å). Without the long bond, its pieces are ZrF4 (Hirshfeld charge +0.18) and AsH3 (Hirshfeld charge +0.82). So this value isn't comparable with an intact ion's.", "ωB97M-V": 9.55, "PBE0-D3(BJ)": 9.51, "r²SCAN-D4": 9.51, "B2GP-PLYP-D3(BJ)": 9.6, "CCSD(T)": 9.57}, {"member": "ZrCl4(AsH3) (X = Cl)", "note": "ZrCl4(AsH3)⁺ has 1 stretched or broken Zr–As bond (3.98 Å). Without the long bond, its pieces are ZrCl4 (Hirshfeld charge +0.33) and AsH3 (Hirshfeld charge +0.67). They share the spin, and are closest at Cl and As (2.80 Å). DFT tends to favour such a sharing of the charge falsely. So this value isn't comparable with an intact ion's.", "ωB97M-V": 9.42, "PBE0-D3(BJ)": 9.33, "r²SCAN-D4": 9.28, "B2GP-PLYP-D3(BJ)": 9.48, "CCSD(T)": 9.48}], "agreement": {"margin": 0.05, "all methods": {"on_each_member's_sign": {"agree": 2, "disagree": 0}, "on_each_pair's_order": {"agree": 1, "disagree": 0}}, "PBE0-D3(BJ) against ωB97M-V": {"on_each_member's_sign": {"agree": 2, "disagree": 0}, "on_each_pair's_order": {"agree": 1, "disagree": 0}, "mean_difference": -0.065, "mean_absolute_difference_as_percent_of_the_mean_size": 0.7, "mean_absolute_difference_in_changes_between_members_as_percent_of_their_mean_size": 38.5}, "r²SCAN-D4 against ωB97M-V": {"on_each_member's_sign": {"agree": 2, "disagree": 0}, "on_each_pair's_order": {"agree": 1, "disagree": 0}, "mean_difference": -0.09, "mean_absolute_difference_as_percent_of_the_mean_size": 0.9, "mean_absolute_difference_in_changes_between_members_as_percent_of_their_mean_size": 76.9}, "B2GP-PLYP-D3(BJ) against ωB97M-V": {"on_each_member's_sign": {"agree": 2, "disagree": 0}, "on_each_pair's_order": {"agree": 1, "disagree": 0}, "mean_difference": 0.055, "mean_absolute_difference_as_percent_of_the_mean_size": 0.6, "mean_absolute_difference_in_changes_between_members_as_percent_of_their_mean_size": 7.7}, "CCSD(T) against ωB97M-V": {"on_each_member's_sign": {"agree": 2, "disagree": 0}, "on_each_pair's_order": {"agree": 1, "disagree": 0}, "mean_difference": 0.04, "mean_absolute_difference_as_percent_of_the_mean_size": 0.4, "mean_absolute_difference_in_changes_between_members_as_percent_of_their_mean_size": 30.8}}}, {"quantity": "the adiabatic electron affinity, in eV", "methods_and_checks": ["Single points in PySCF, in a triple-zeta basis with diffuse functions (quadruple zeta for CCSD(T)), on ωB97X-D3(BJ) structures, with a shared spin–orbit shift and, unless the value is vertical, zero-point energy. A member may never have been made. Each ion has the lowest form that any start reached. Other isomers weren't searched for, and may lie lower. The check that follows covers only the members that are marked as within it. On 36 measured adiabatic electron affinities of transition metals' compounds (mostly oxides and carbonyls, with only two halides), ωB97M-V is off by a mean of 0.20 eV (9.8%), which passes the limit of 12% that was set beforehand, as do its trends."], "members": [{"member": "ZrF4(AsH3) (X = F)", "note": "ZrF4(AsH3)⁻ has 1 stretched or broken Zr–As bond (4.43 Å). Without the long bond, its pieces are ZrF4 (Hirshfeld charge -0.92) and AsH3 (Hirshfeld charge -0.08). So this value isn't comparable with an intact ion's. In PBE0-D3(BJ) and r²SCAN-D4 the first search's form of ZrF4(AsH3)⁻ is lower than the one given, by up to 0.10 eV.", "ωB97M-V": 0.45, "PBE0-D3(BJ)": 0.44, "r²SCAN-D4": 0.48, "B2GP-PLYP-D3(BJ)": 0.34, "CCSD(T)": 0.44}, {"member": "ZrCl4(AsH3) (X = Cl)", "ωB97M-V": 1.64, "PBE0-D3(BJ)": 1.52, "r²SCAN-D4": 1.46, "B2GP-PLYP-D3(BJ)": 1.44, "CCSD(T)": 1.5}], "agreement": {"margin": 0.05, "all methods": {"on_each_member's_sign": {"agree": 2, "disagree": 0}, "on_each_pair's_order": {"agree": 1, "disagree": 0}}, "PBE0-D3(BJ) against ωB97M-V": {"on_each_member's_sign": {"agree": 2, "disagree": 0}, "on_each_pair's_order": {"agree": 1, "disagree": 0}, "mean_difference": -0.065, "mean_absolute_difference_as_percent_of_the_mean_size": 6.2, "mean_absolute_difference_in_changes_between_members_as_percent_of_their_mean_size": 9.2}, "r²SCAN-D4 against ωB97M-V": {"on_each_member's_sign": {"agree": 2, "disagree": 0}, "on_each_pair's_order": {"agree": 1, "disagree": 0}, "mean_difference": -0.075, "mean_absolute_difference_as_percent_of_the_mean_size": 10.0, "mean_absolute_difference_in_changes_between_members_as_percent_of_their_mean_size": 17.6}, "B2GP-PLYP-D3(BJ) against ωB97M-V": {"on_each_member's_sign": {"agree": 2, "disagree": 0}, "on_each_pair's_order": {"agree": 1, "disagree": 0}, "mean_difference": -0.155, "mean_absolute_difference_as_percent_of_the_mean_size": 14.8, "mean_absolute_difference_in_changes_between_members_as_percent_of_their_mean_size": 7.6}, "CCSD(T) against ωB97M-V": {"on_each_member's_sign": {"agree": 2, "disagree": 0}, "on_each_pair's_order": {"agree": 1, "disagree": 0}, "mean_difference": -0.075, "mean_absolute_difference_as_percent_of_the_mean_size": 7.2, "mean_absolute_difference_in_changes_between_members_as_percent_of_their_mean_size": 10.9}}}, {"quantity": "the peak of the total cross section for ionisation by electrons, in Å²", "methods_and_checks": ["The binary-encounter-Bethe (BEB) model, on PySCF's Hartree–Fock orbitals with its threshold moved to DFT's ionisation energy, or on G₀W₀'s levels from ωB97X-D3(BJ). Both have core potentials beyond Ne. On 1 measured peak cross section of a transition metal's compound, BEB on Hartree–Fock's levels is off by 0.30 Å² (2.0%), but that is too few to judge."], "members": [{"member": "ZrF4(AsH3) (X = F)", "BEB on Hartree–Fock's levels": 11.1, "BEB on G₀W₀'s levels": 12.9}, {"member": "ZrCl4(AsH3) (X = Cl)", "BEB on Hartree–Fock's levels": 20.2, "BEB on G₀W₀'s levels": 23.1}], "agreement": {"BEB on G₀W₀'s levels against BEB on Hartree–Fock's levels": {"on_each_member's_sign": {"agree": 2, "disagree": 0}, "on_each_pair's_order": {"agree": 1, "disagree": 0}, "mean_difference": 2.35, "mean_absolute_difference_as_percent_of_the_mean_size": 15.0, "mean_absolute_difference_in_changes_between_members_as_percent_of_their_mean_size": 12.1}}}, {"quantity": "the mean static electronic polarisability, in Å³", "methods_and_checks": ["ωB97M-V without its VV10 term, in PySCF, with all electrons in x2c-TZVPPall and diffuse functions. The polarisability is the electronic part alone, from the dipole in small static fields. The check that follows covers only the members that are marked as within it. On 16 measured polarisabilities (of hydrides, halides, three metallocenes and OsO4), ωB97M-V is off by a mean of 0.31 Å³ (3.6%), which passes the limit of 6% that was set beforehand, as do its trends."], "members": [{"member": "ZrF4(AsH3) (X = F)", "ωB97M-V": 10.2}, {"member": "ZrCl4(AsH3) (X = Cl)", "ωB97M-V": 19.6}]}]}